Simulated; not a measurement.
{"material": "Ce(111) on Mo₂B(101) (CuAl₂ structure)", "family": "metal films on borides", "design": {"metal": "Ce(111)", "substrate": "Mo2B(101)"}, "method": "The DFT code. r²SCAN+rVV10 with PAW at 450 eV, with spin where the film is Fe, Co, Ni or Cr. A film of four planes (six for Ga, Sb and Bi) is strained to share a cell with the ceramic's slab, usually of up to 140 atoms. PET-MAD picks the best of 16 placings, and DFT relaxes the ceramic's upper half and the film's two nearest planes, with the rest of the film rigid. Each material's crystal and surface energy were calculated once beforehand, and aren't among a design's timed runs.", "check_against_measurements": {"summary": "The work of adhesion was compared with published wetting, mostly read at second hand (Samsonov 1973, Passerone 2006 and 2007, and others). Nearly all is of liquid drops, whose works were divided by 0.78, the median ratio of the liquids' measured tensions to the calculated surface energies. On 18 pairs, changes were 1.21 J/m² off, against 1.36 for predicting none. All 18 were calculated to wet fully, though 13 were measured at over 90°, perhaps on oxidised faces. Each value is then twice the metal's surface energy, whatever the substrate. With one disputed pair, Cu on TiB₂, the method is no better than predicting no change. The height is unchecked. Those pairs are all on TiB₂, ZrB₂ and HfB₂, so the other borides are unchecked, as are films of Sb, Bi and compounds.", "properties": {"work of adhesion": {"bar": "missed, with an error in a change of 1.21 J/m² where at most 0.45 was allowed, and 55% of signs right where 80% were needed", "least_change_taken_as_resolved": "1.3 J/m²"}}}, "no_result": "A structure did not settle.", "run_times": ["search of a film's placings with PET-MAD (134 atoms): 117 s on 16 vCPUs (AMD EPYC).", "r²SCAN+rVV10 relaxation of a slab, 8 runs (44 to 134 atoms): 3,611 to 11,443 s each on 16 vCPUs (AMD EPYC, Intel Xeon).", "r²SCAN+rVV10 relaxation of a slab (90 atoms): 195 s on 16 vCPUs (Intel Xeon)."]}